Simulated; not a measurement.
{"formula": "Mg2Mn3ScS8", "space_group": "C2/m", "property": "lattice thermal conductivity", "of": {"temperature_K": 300}, "method": {"name": "harmonic phonons by finite displacements in r²SCAN", "program": "Our DFT code for the forces and phonopy 4.13 for the interpolation, with our own scripts for the force constants and sums", "known_error": "In our tests of r²SCAN, 11 of 136 crystals with a measured structure had an imaginary mode, and in 7 crystals whose lowest mode was at 20i to 73i cm⁻¹, VASP's lay within 9 cm⁻¹ of it."}, "notes": ["The electrons are smeared by 0.15 eV, which weakens any anomaly that comes from the Fermi surface.", "The k-points can move a metal's low modes far: in our tests a denser mesh raised one by half in one metal, and made a large imaginary one real in another.", "The remaining notes are on the crystal's structure and ground state.", "r²SCAN can give a metal moments that are too large, or that the real one lacks, and can choose the wrong order."], "caution": "Some of these results are doubtful; see the notes after them.", "structure": {"cell": {"a": 12.43, "b": 7.504, "c": 7.506, "beta": 127.13}, "sites": [["Mg", "4i", 0.376, 0, 0.6318], ["Mn", "2a", 0, 0, 0], ["Mn", "4e", 0.25, 0.25, 0], ["Sc", "2c", 0, 0, 0.5], ["S", "4i", 0.2367, 0, 0.2243], ["S", "4i", 0.2551, 0, 0.7937], ["S", "8j", 0.0114, 0.2298, 0.7651]], "relaxed_in": "r²SCAN", "starting_structure": "a calculated one from the Alexandria database"}, "values": {"conductivity_W_per_m_K": null}, "ground_state": {"method": "r²SCAN", "program": "our DFT code", "energy_above_hull_meV_per_atom": 64, "magnetic_order": "ferrimagnetic"}, "notes_on_the_results": {"notes": ["No conductivity was calculated, since the Boltzmann equation needs every phonon to be real.", "The imaginary modes weren't calculated again with more k-points, although too few can make one where the bands are steep.", "There are imaginary modes at 2 of the 6 wavevectors that were calculated. The lowest calculated mode is 75i cm⁻¹ at Γ. It has 97% of its kinetic energy on S. S moves furthest. So in r²SCAN the crystal would distort at 0 K, but that functional can invent such a mode in a magnetic metal. In our test it gave a stable ferromagnet (hcp Co) a mode of about 250i cm⁻¹ in two codes, where PBEsol has a real one at 266 cm⁻¹.", "The remaining notes are on the crystal's structure and ground state.", "The crystal's relaxation began in space group R-3m with 14 atoms in the primitive cell, and didn't keep that symmetry.", "Against the structure on which the magnetic orders were first compared, the lowest one's relaxation strains the crystal by up to 4.7% and shifts atoms by up to 0.12 Å.", "The ground state's bands, in r²SCAN, touch or overlap only slightly, and that functional can close a real gap."]}, "run_times": {"this_property": ["Our DFT code, r²SCAN single point, 119 runs (spin-polarised): from 20 s (14 atoms, 192 k-points) to 6.6 min (28 atoms, 96 k-points) on 16 vCPUs, summing to 3.2 h.", "phonopy, phonon spectrum and thermal properties from given force constants (14 atoms): 2 s on 4 vCPUs (AMD EPYC).", "phonopy, phonon density of states from given force constants (14 atoms): 2 s on 4 vCPUs (AMD EPYC).", "Together these used 52 vCPU-hours."]}}